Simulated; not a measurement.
{"formula": "K2CdBr4", "space_group": "P2_1", "property": "orbital make-up of the electronic states", "method": {"name": "r²SCAN+rVV10, with Löwdin's projections of the states", "program": "our DFT code", "known_error": "In our tests on 61 crystals, our DFT code and VASP agreed within 0.05 eV on a centre and 1 point on a share nine times in ten, but another choice of orbitals often changes a share by 10 to 60% of itself, and typically moves a centre by 0.1 eV, or by 0.3 for an early metal's d and 0.7 for a metal's p."}, "notes": ["Our DFT code projects the states on free atoms' orbitals, made orthogonal by Löwdin's method, and our own script averages over energy, so counts and shares are approximate.", "A shell's centre is the mean energy of the middle 80% of its filled states, over all its element's atoms, and its marks are the means around their 10% and 90% points. Its count includes its share of the bonds, so a formally empty shell has one too.", "In our tests against measurement (in arXiv:1505.05245 and arXiv:2007.11150), r²SCAN put the d states of Zn and Cd 1.6 to 3.2 eV too high.", "Energies are from the valence-band top, and states are counted down to −17 eV. A shell may have gaps between its marks, so its centre is a mean and needn't be a level. Weight in a distant band can pull a mark far out, and the centre too.", "The shares of the highest filled and the lowest empty state are means over any states that are degenerate with them. Those within 0.3 eV can differ, since a flatter band nearby can outweigh that state.", "These states are calculated without spin–orbit coupling, which would split Br 4p.", "The remaining notes are on the crystal's structure and ground state.", "The gap of a halide in r²SCAN+rVV10 is typically 25 to 35% too narrow, by our tests."], "caution": "Some of these results are doubtful; see the notes after them.", "values": {"filled_shells": {"K 3p": {"electrons_per_atom": 6.0, "centre_eV": -11.86, "lower_mark_eV": -11.9, "upper_mark_eV": -11.8}, "Cd 4d": {"electrons_per_atom": 10.0, "centre_eV": -6.94, "lower_mark_eV": -7.0, "upper_mark_eV": -6.8}, "Br 4p": {"electrons_per_atom": 5.7, "centre_eV": -0.99, "lower_mark_eV": -2.3, "upper_mark_eV": -0.3}}, "shares_within_0.3_eV_of_the_valence_band_top_percent": {"Br 4p": 97, "Cd 4d": 2, "the rest": 1}, "shares_within_0.3_eV_of_the_conduction_band_bottom_percent": {"Br 4p": 19, "the rest": 81}, "shares_of_the_highest_filled_state_percent": {"Br 4p": 97, "Cd 4d": 2, "the rest": 1}, "shares_of_the_lowest_empty_state_percent": {"Br 4p": 16, "the rest": 84}}, "structure": {"cell": {"a": 7.555, "b": 7.569, "c": 8.744, "beta": 107.83}, "sites": [["K", "2a", 0.2184, 0, 0.0592], ["K", "2a", 0.2469, 0.9916, 0.56], ["Cd", "2a", 0.2421, 0.5283, 0.808], ["Br", "2a", 0.0225, 0.2721, 0.2624], ["Br", "2a", 0.0203, 0.2583, 0.7522], ["Br", "2a", 0.4335, 0.5769, 0.6117], ["Br", "2a", 0.4442, 0.605, 0.0991]], "relaxed_in": "r²SCAN+rVV10", "starting_structure": "a guess, made by putting other elements into another crystal's structure, and relaxing or resizing it with learned potentials"}, "ground_state": {"method": "r²SCAN+rVV10", "program": "our DFT code", "energy_above_hull_meV_per_atom": 39, "magnetic_order": "none"}, "notes_on_the_results": {"notes": ["The highest energy at which K 3p holds most of the states is −11.72 eV, and the next band begins 4.70 eV above that.", "The rest of the states lies in shells that aren't named, such as most elements' outer s, or in no orbital, as between the atoms. At the conduction-band bottom it is so large that the named shells are a poor description. Most metals' empty p shells aren't projected on, so their neighbours' counts and shares take in part of that weight.", "The remaining notes are on the crystal's structure and ground state.", "Learned potentials relaxed some other structures of this formula and put them higher, and DFT didn't calculate them, so one may still be lower."]}, "run_times": {"this_property": ["Our DFT code, r²SCAN+rVV10 single point with density of states (14 atoms, 48 k-points, 448-point k-mesh for the density of states): 2.4 min on 16 vCPUs (Intel Xeon)."]}}